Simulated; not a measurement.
{"formula": "Li8Mn2Pa2O11", "space_group": "P1", "property": "electric field gradients and quadrupole couplings", "method": {"name": "r²SCAN+U (U = 1.7 eV on Mn)", "program": "dft", "known_error": "In our tests on 74 crystals, none a known magnet or with a U, 83 quadrupole couplings lay typically 10% from the measured ones, but small ones can be far off, and in four salts with nearly degenerate d orbitals Fe's Mössbauer splittings were mostly 1.6 to 3 times too large."}, "notes": ["The gradients are for atoms at rest. Vzz is the tensor's principal value of largest size. A coupling is the size of eQVzz/h, for the isotope's tabulated quadrupole moment Q (Stone, IAEA, INDC(NDS)-0833, 2021). A site's number counts its element's sites in the structure's order.", "Spin–orbit coupling is left out, which can move the gradients at and beside Pa. In our tests it moved some heavy elements' by next to nothing, and Bi's in Bi₂Se₃ by over half.", "The gradients are those of the magnetic state, whose order, uneven filling of the orbitals or slight distortion can give a site a gradient or an asymmetry that the structure's symmetry forbids. Where it makes a site's atoms differ, the largest is given. An NQR line leaves out the hyperfine field of that order, which would split it.", "The remaining notes are on the crystal's structure and ground state.", "Few compounds of Pa have been made, so a missing competing phase is likelier than usual.", "In our tests on oxides of divalent Mn or Ni, the gap in r²SCAN with a U was mostly too narrow, by up to 1.8 eV.", "r²SCAN+U can choose the wrong magnetic order, or give one to a crystal that really has none."], "caution": "Some of these results are doubtful; see the notes after them.", "structure": {"cell": {"a": 5.354, "b": 5.674, "c": 8.476, "alpha": 99.08, "beta": 83.05, "gamma": 88.45}, "sites": [["Li", "1a", 0, 0, 0], ["Li", "1a", 0.0863, 0.3329, 0.3273], ["Li", "1a", 0.1807, 0.3487, 0.8629], ["Li", "1a", 0.2281, 0.7713, 0.6971], ["Li", "1a", 0.3012, 0.2569, 0.52], ["Li", "1a", 0.5536, 0.6834, 0.8997], ["Li", "1a", 0.8365, -0.022, 0.3239], ["Li", "1a", 0.9091, 0.5615, 0.1003], ["Mn", "1a", 0.4855, 0.1998, 0.088], ["Mn", "1a", 0.7178, 0.5707, 0.5256], ["Pa", "1a", 0.3469, 0.7506, 0.2655], ["Pa", "1a", 0.683, 0.1222, 0.7121], ["O", "1a", 0.1527, 0.0462, 0.1969], ["O", "1a", -0.0605, 0.2387, 0.5243], ["O", "1a", 0.2843, 0.5311, 0.0456], ["O", "1a", 0.3578, 0.0177, 0.8576], ["O", "1a", 0.4599, 0.4127, 0.3352], ["O", "1a", 0.4408, 0.4424, 0.6964], ["O", "1a", 0.6757, 0.8589, 0.1194], ["O", "1a", 0.4795, -0.072, 0.5067], ["O", "1a", 0.8224, 0.2891, 0.9375], ["O", "1a", 0.9673, 0.6537, 0.3381], ["O", "1a", 0.8657, 0.7917, 0.7251]], "relaxed_in": "r²SCAN+U (U = 1.7 eV on Mn)", "starting_structure": "a calculated one from the Open Quantum Materials Database"}, "values": {"sites": {"Li1": {"Vzz_1e21_V_per_m2": 0.175, "asymmetry": 0.41, "isotope": "7Li", "quadrupole_coupling_size_MHz": 0.169, "highest_NQR_line_MHz": 0.087}, "Li2": {"Vzz_1e21_V_per_m2": -0.27, "asymmetry": 0.73, "isotope": "7Li", "quadrupole_coupling_size_MHz": 0.265, "highest_NQR_line_MHz": 0.144}, "Li3": {"Vzz_1e21_V_per_m2": 0.16, "asymmetry": 0.8, "isotope": "7Li", "quadrupole_coupling_size_MHz": 0.155, "highest_NQR_line_MHz": 0.085}, "Li4": {"Vzz_1e21_V_per_m2": 0.172, "asymmetry": 0.88, "isotope": "7Li", "quadrupole_coupling_size_MHz": 0.167, "highest_NQR_line_MHz": 0.094}, "Li5": {"Vzz_1e21_V_per_m2": 0.135, "asymmetry": 0.96, "isotope": "7Li", "quadrupole_coupling_size_MHz": 0.131, "highest_NQR_line_MHz": 0.075}, "Li6": {"Vzz_1e21_V_per_m2": 0.148, "asymmetry": 0.41, "isotope": "7Li", "quadrupole_coupling_size_MHz": 0.143, "highest_NQR_line_MHz": 0.074}, "Li7": {"Vzz_1e21_V_per_m2": 0.094, "asymmetry": 0.99, "isotope": "7Li", "quadrupole_coupling_size_MHz": 0.091, "highest_NQR_line_MHz": 0.053}, "Li8": {"Vzz_1e21_V_per_m2": 0.25, "asymmetry": 0.43, "isotope": "7Li", "quadrupole_coupling_size_MHz": 0.237, "highest_NQR_line_MHz": 0.122}, "Mn1": {"Vzz_1e21_V_per_m2": 2.46, "asymmetry": 0.62, "Vzz_axis": "at 70° to its shortest bond (to O)", "isotope": "55Mn", "quadrupole_coupling_size_MHz": 19.7, "highest_NQR_line_MHz": 5.54}, "Mn2": {"Vzz_1e21_V_per_m2": -4.62, "asymmetry": 0.41, "Vzz_axis": "towards a neighbouring O", "isotope": "55Mn", "quadrupole_coupling_size_MHz": 36.9, "highest_NQR_line_MHz": 10.7}, "Pa1": {"Vzz_1e21_V_per_m2": null}, "Pa2": {"Vzz_1e21_V_per_m2": null}, "O1": {"Vzz_1e21_V_per_m2": 1.48, "asymmetry": 0.76, "isotope": "17O", "quadrupole_coupling_size_MHz": 0.914, "highest_NQR_line_MHz": 0.251}, "O2": {"Vzz_1e21_V_per_m2": -2.04, "asymmetry": 0.63, "isotope": "17O", "quadrupole_coupling_size_MHz": 1.26, "highest_NQR_line_MHz": 0.356}, "O3": {"Vzz_1e21_V_per_m2": 2.8, "asymmetry": 0.32, "isotope": "17O", "quadrupole_coupling_size_MHz": 1.73, "highest_NQR_line_MHz": 0.51}, "O4": {"Vzz_1e21_V_per_m2": 1.77, "asymmetry": 1.0, "isotope": "17O", "quadrupole_coupling_size_MHz": 1.1, "highest_NQR_line_MHz": 0.29}, "O5": {"Vzz_1e21_V_per_m2": 2.3, "asymmetry": 0.91, "isotope": "17O", "quadrupole_coupling_size_MHz": 1.42, "highest_NQR_line_MHz": 0.382}, "O6": {"Vzz_1e21_V_per_m2": 1.07, "asymmetry": 0.52, "isotope": "17O", "quadrupole_coupling_size_MHz": 0.66, "highest_NQR_line_MHz": 0.189}, "O7": {"Vzz_1e21_V_per_m2": 2.29, "asymmetry": 0.49, "isotope": "17O", "quadrupole_coupling_size_MHz": 1.42, "highest_NQR_line_MHz": 0.408}, "O8": {"Vzz_1e21_V_per_m2": 1.3, "asymmetry": 0.48, "isotope": "17O", "quadrupole_coupling_size_MHz": 0.805, "highest_NQR_line_MHz": 0.232}, "O9": {"Vzz_1e21_V_per_m2": 2.47, "asymmetry": 0.34, "isotope": "17O", "quadrupole_coupling_size_MHz": 1.53, "highest_NQR_line_MHz": 0.449}, "O10": {"Vzz_1e21_V_per_m2": 1.39, "asymmetry": 0.71, "isotope": "17O", "quadrupole_coupling_size_MHz": 0.861, "highest_NQR_line_MHz": 0.239}, "O11": {"Vzz_1e21_V_per_m2": 2.63, "asymmetry": 0.6, "isotope": "17O", "quadrupole_coupling_size_MHz": 1.63, "highest_NQR_line_MHz": 0.46}}}, "ground_state": {"method": "r²SCAN+U", "program": "dft", "energy_above_hull_meV_per_atom": 36, "magnetic_order": "ferrimagnetic"}, "notes_on_the_results": {"notes": ["In 10²¹ V/m², Vzz comes out as +34.2 (asymmetry 0.54) at Pa1 and −28.2 (asymmetry 0.51) at Pa2. That isn't given as a value, since the f shell may be partly filled, and this calculation can't be relied on for which of its orbitals are filled.", "By Löwdin's projections, Mn1's d orbitals hold 5.25 electrons, and dxy + dx²−y² − (dxz + dyz)/2 − dz² is +0.02, with z along the axis of Vzz; Mn2's d orbitals hold 5.24 electrons, and dxy + dx²−y² − (dxz + dyz)/2 − dz² is −0.02, with z along the axis of Vzz. These counts move charge from anions to cations, so they compare only between sites with like neighbours, and to about 0.03 electron. A positive imbalance makes Vzz more positive, but uneven p orbitals, which aren't counted, often outweigh it.", "Where the asymmetry is near 1, Vzz's sign and axis say little.", "The remaining notes are on the crystal's structure and ground state.", "The crystal's relaxation moved far from the starting structure."]}, "run_times": {"this_property": ["r²SCAN+U single point with electric field gradients (23 atoms, 192 k-points, spin-polarised): 97 s on 16 vCPUs (Intel Xeon).", "r²SCAN+U single point (23 atoms, 192 k-points, spin-polarised): 56 s on 16 vCPUs (AMD EPYC).", "Together these used 41 vCPU-minutes."]}}